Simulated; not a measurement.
{"formula": "MgPd5Se", "space_group": "P4/mmm", "property": "plasma frequency and Fermi velocity", "method": {"name": "r²SCAN", "program": "The DFT code and BoltzTraP2 26.3.1", "known_error": "In our tests on 28 metals, its plasma frequencies missed the measured ones by 13% in the median and were mostly too high, most of all in the magnets Fe and FeSn, at 1.7 and 2.6 times the measured."}, "notes": ["BoltzTraP2 interpolated the bands from 440 irreducible k-points. The sums over the Fermi surface are at 300 K, without spin–orbit coupling. The plasma frequency is Drude's, unscreened. All electrons are taken to have one mean free path λ, which isn't calculated. Correlations that make electrons heavier are left out."], "structure": {"cell": {"a": 3.991, "c": 7.02}, "sites": [["Mg", "1a", 0, 0, 0], ["Pd", "1c", 0.5, 0.5, 0], ["Pd", "4i", 0, 0.5, 0.2772], ["Se", "1d", 0.5, 0.5, 0.5]], "relaxed_in": "r²SCAN", "starting_structure": "a calculated one, made by putting other elements into a structure from the Materials Project or the Crystallography Open Database and relaxing it with the learned potential PET-OMat"}, "values": {"plasma_frequency_eV": 3.33, "rms_fermi_velocity_1e5_m_per_s": 4.33, "resistivity_times_mean_free_path_1e-16_ohm_m2": 22.4, "lowest_plasma_frequency_eV": 2.98, "highest_plasma_frequency_eV": 3.94, "resistivity_times_mean_free_path_along_best_axis_1e-16_ohm_m2": 20.0, "resistivity_times_mean_free_path_along_worst_axis_1e-16_ohm_m2": 23.9}, "ground_state": {"method": "r²SCAN", "program": "dft", "energy_above_hull_meV_per_atom": 0, "magnetic_order": "none"}, "notes_on_the_results": {"notes": ["The plasma frequency is 2.98 eV in the ab plane and 3.94 along c, with a root mean square of 3.33. On their own k-mesh, these sums have 0.36 states per eV and atom at the Fermi level.", "The resistivity times λ is 23.9 × 10⁻¹⁶ Ω m² in the ab plane and 20.0 along c, with a harmonic mean of 22.4."]}, "run_times": {"this_property": ["r²SCAN single point with band energies, 2 runs (7 atoms, 384 k-points): 16 s (bands at 75 k-points) and 16 s (bands at 192 k-points) on 4 vCPUs (AMD EPYC).", "r²SCAN single point with band energies, 3 runs (7 atoms, 384 k-points): from 10 s (bands at 440 k-points) to 20 s (bands at 320 k-points) on 16 vCPUs (AMD EPYC), summing to 44 s.", "BoltzTraP2, band interpolation and Boltzmann transport, 3 runs (7 atoms, 5 bands): from 7 s (75 irreducible k-points) to 9 s (440 irreducible k-points) on 4 vCPUs (AMD EPYC), summing to 24 s.", "Together these used 15 vCPU-minutes."]}}